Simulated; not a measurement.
{"formula": "Cs3ZnI5", "space_group": "Pnma", "property": "effective masses", "method": {"name": "r²SCAN+rVV10 without spin–orbit coupling or phonons, as the bare bands' conductivity masses, averaged over each edge's carriers at 300 K", "program": "The DFT code and BoltzTraP2 26.3.1", "known_error": "We have no test on bands as narrow as its holes', whose masses depend strongly on the functional, and whose real carriers often hop as small polarons, while in our tests the electrons' masses of 12 semiconductors were 8% off HSE06's."}, "notes": ["A carrier's mass is the harmonic mean over directions.", "The distance to the next band is the least at one k-point, among the states within 0.1 eV of the edge.", "Spin–orbit coupling on its heavy atoms can change the masses markedly.", "The remaining notes are on the crystal's structure and ground state.", "The gap of a halide in r²SCAN+rVV10 is typically 25 to 35% too narrow, by our tests.", "With spin–orbit coupling a gap in r²SCAN+rVV10 is usually too narrow, so it needn't be nearer the real one than the gap without."], "caution": "The crystal's structure or ground state is in some doubt; see the notes after the results.", "values": {"electron_mass_mₑ": 0.53, "electron_masses_by_direction_mₑ": {"along b": 0.36, "along c": 0.64, "along a": 0.73}, "electron_density_of_states_mass_mₑ": 0.51, "effective_density_of_conduction_states_at_300_K_per_cm3": 9.1e+18, "conduction_bottom_at": "Γ", "distance_to_the_next_conduction_band_eV": 0.17, "hole_mass_mₑ": 3.0, "hole_masses_by_direction_mₑ": {"along c": 1.5, "along a": 5.2, "along b": 7.4}, "hole_density_of_states_mass_mₑ": 2.9, "effective_density_of_valence_states_at_300_K_per_cm3": 1.2e+20, "valence_top_at": "Γ", "distance_to_the_next_valence_band_eV": 0.0}, "structure": {"cell": {"a": 9.877, "b": 11.583, "c": 14.497}, "sites": [["Cs", "4c", 0.0843, 0.25, 0.0478], ["Cs", "8d", 0.0774, 0.0123, 0.3269], ["Zn", "4c", 0.1865, 0.25, 0.6055], ["I", "4c", 0.1374, 0.25, 0.7824], ["I", "4c", 0.325, 0.25, 0.2642], ["I", "4c", 0.4638, 0.25, 0.9923], ["I", "8d", 0.1904, 0.5588, 0.0625]], "relaxed_in": "r²SCAN+rVV10", "starting_structure": "a measured one from the Crystallography Open Database"}, "ground_state": {"method": "r²SCAN+rVV10", "program": "dft", "energy_above_hull_meV_per_atom": 0, "magnetic_order": "none"}, "notes_on_the_results": {"notes": ["The remaining notes are on the crystal's structure and ground state.", "Learned potentials relaxed some other structures of this formula and put them higher, and DFT didn't calculate them, so one may still be lower.", "The ground state's band edges weren't searched for again with spin–orbit coupling, so its gap with that may be too wide."]}, "run_times": {"this_property": ["r²SCAN+rVV10 single point with band energies, 6 runs (36 atoms, 8 k-points): from 22 s (bands at 12 k-points) to 9.2 min (bands at 320 k-points) on 16 vCPUs (Intel Xeon), summing to 27 min.", "BoltzTraP2, band interpolation and Boltzmann transport (36 atoms, 18 bands, 295 irreducible k-points): 6 s on 4 vCPUs (AMD EPYC).", "Together these used 7.1 vCPU-hours."]}}